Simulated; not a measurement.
{"formula": "AgNO3", "space_group": "R3m", "property": "electronic permittivity and Born charges", "method": {"name": "HSE06 perturbation theory, with the ions held, on the structure from r²SCAN", "program": "dft", "known_error": "In our tests of HSE06 on 19 crystals without moments, the electronic permittivity was typically 2% from the measured one, and at worst 35% too low."}, "notes": ["The indices and the reflectance, at normal incidence, hold well below the gap and above the vibrations, and the polarisability is by Clausius and Mossotti's relation. A single permittivity is a mean over directions, and the single index and the reflectance follow from the mean electronic permittivity. The principal indices are listed lowest first, and the birefringence is their spread.", "Tensors have x along a and y in the plane of a and b, and a Born tensor is that of the atom at its site's listed position, with a row for each direction of the field.", "The remaining notes are on the crystal's structure and ground state.", "A real form can lie above another if it is made at high pressure or temperature. DFT can also misrank two forms, as r²SCAN puts rutile above anatase, and hcp Co above bcc.", "r²SCAN puts Cu's and Ag's filled d levels too high, so such a compound's gap is typically 0.8 to 1.5 eV too narrow, and can close."], "caution": "Some of these results are doubtful; see the notes after them.", "values": {"electronic_permittivity": 3.05, "refractive_index": 1.74, "principal_refractive_indices": [1.539, 1.839, 1.839], "birefringence": 0.3, "reflectance_below_the_gap": 0.074, "electronic_polarisability_Å3_per_formula_unit": 5.91, "electronic_permittivity_tensor": [[3.38, 0, 0], [0, 3.38, 0], [0, 0, 2.37]], "born_charges_e": [{"site": "Ag", "mean": 1.43, "tensor": [[1.58, 0, 0], [0, 1.58, 0], [0, 0, 1.12]]}, {"site": "N", "mean": 2.21, "tensor": [[3.27, 0, 0], [0, 3.27, 0], [0, 0, 0.09]]}, {"site": "O", "mean": -1.21, "tensor": [[-1.94, 0.55, -0.01], [0.55, -1.3, 0], [0, 0, -0.4]]}]}, "measured": ["Measured on AgNO3 (Pbca): refractive index 1.729 (at 589 nm).", "Measured on AgNO3 (Pbca): refractive index 1.74 (at 589 nm).", "Measured on AgNO3 (Pbca): refractive index 1.744 (293 K)."], "structure": {"cell": {"a": 5.087, "c": 8.172}, "sites": [["Ag", "3a", 0, 0, 0], ["N", "3a", 0, 0, 0.4203], ["O", "9b", 0.1423, 0.8577, 0.4179]], "relaxed_in": "r²SCAN", "starting_structure": "a calculated one from the Materials Project"}, "ground_state": {"method": "r²SCAN", "program": "dft", "energy_above_hull_meV_per_atom": 24, "magnetic_order": "none"}, "notes_on_the_results": {"notes": ["The structure's stability wasn't tested in HSE06. In r²SCAN a vibration at Γ is imaginary, at 132i cm⁻¹.", "The remaining notes are on the crystal's structure and ground state.", "The crystal lies 24 meV per atom above another structure of this formula, one from the Materials Project in space group Pbca."]}, "run_times": {"this_property": ["HSE06 single point (5 atoms, 80 k-points): 7 s on 16 vCPUs (AMD EPYC).", "HSE06 DFPT permittivity and Born charges with their ground state (5 atoms, 80 k-points, further k-points of its own for the field's response): 16 s on 16 vCPUs (AMD EPYC).", "Together these used 6.1 vCPU-minutes."]}}